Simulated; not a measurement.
{"formula": "CsK2Mo3F12", "space_group": "R-3m", "property": "band gap", "method": {"name": "HSE06, without phonons or spin–orbit coupling", "program": "dft", "known_error": "In our one test on a magnet of a 4d or 5d metal HSE06's gap was about 2 eV wider than the measured one, and in 44 magnetic insulators of 3d metals it missed by 0.7 eV on average."}, "notes": ["The least direct gap is taken within one spin.", "Excitations within a partly filled d shell can absorb light far below this gap.", "An atomic sphere holds only a third to three quarters of a 4d or 5d ion's spin.", "Coordinates of k are in the reciprocal axes of the conventional cell.", "The remaining notes are on the crystal's structure and ground state.", "The gap in r²SCAN+U may be too narrow, but a U on Mo or W can also open a gap in a crystal that is really a metal.", "r²SCAN+U can choose the wrong magnetic order, or give one to a crystal that really has none."], "caution": "The crystal's structure or ground state is in some doubt; see the notes after the results.", "values": {"band_gap_eV": 3.47, "gap_type": "between opposite spins", "valence_top_at": "zone-boundary point k = (0, 0.5, 1)", "conduction_bottom_at": "Γ", "least_direct_gap_eV": 3.54, "least_direct_gap_at": "Γ", "sizes_of_the_largest_moments_within_atomic_spheres_μB": {"Mo": 1.69}}, "structure": {"cell": {"a": 7.812, "c": 19.211}, "sites": [["Cs", "3a", 0, 0, 0], ["K", "6c", 0, 0, 0.3622], ["Mo", "9d", 0.5, 0, 0.5], ["F", "18h", 0.1293, 0.8707, 0.1446], ["F", "18h", 0.1342, 0.8658, 0.7305]], "relaxed_in": "r²SCAN+U (U = 2.7 eV on Mo)", "starting_structure": "a calculated one from the Alexandria database"}, "ground_state": {"method": "r²SCAN+U", "program": "dft", "energy_above_hull_meV_per_atom": 43, "band_gap_eV": 3.67, "magnetic_order": "ferrimagnetic", "kind_of_order_is_decided_in_this_method": false}, "notes_on_the_results": {"notes": ["The valence top is in the majority spin, and the conduction bottom in the other.", "The remaining notes are on the crystal's structure and ground state.", "The magnetic order is undecided, since the lowest states are too close to rank with confidence.", "The gap depends on the order: in r²SCAN+U and on the same k-points, another state, with opposed spins and no net moment, has a gap that is 0.28 eV wider."]}, "run_times": {"this_property": ["HSE06 single point with band energies (18 atoms, 16 k-points, bands at 3 k-points, spin-polarised): 54 s on 16 vCPUs (Intel Xeon).", "PBEsol+U single point (18 atoms, 2×2×2 k-mesh, spin-polarised): 13 s on 4 vCPUs (Intel Xeon).", "HSE06 single point (18 atoms, 16 k-points, spin-polarised): 22 s on 16 vCPUs (Intel Xeon).", "Together these used 21 vCPU-minutes."]}}